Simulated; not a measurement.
{"formula": "MgFeVO4", "space_group": "P4_1", "property": "magnetic ground state among collinear orders", "method": {"name": "r²SCAN+U (U = 2.5 eV on Fe and 1 eV on V)", "program": "dft", "known_error": "On oxides and halides with a U in our tests, it told rightly whether a magnet has a net moment or is an antiferromagnet in 158 of 184, missed measured ordered moments by 0.3 μB on average, and gave an order to 10 of 11 that really have none. Its competing phases and elements may have used any of our builds. Put on one zero, their energies agreed within 0.13 meV per atom in nine of ten, but about one magnetic run in fifty ended in another state."}, "notes": ["The moments are spins alone, and a site's is that within a sphere whose radius is about 0.4 of its atom's shortest bond.", "A label such as O1 counts that element's sites, in the structure's order.", "In our tests on oxides, the gap in r²SCAN with a U missed measured ones by 0.5 eV on average, and was about as often too wide as too narrow.", "With a U, an order of the d orbitals can distort a crystal far more than it really does."], "caution": "Some of these results are doubtful; see the notes after them.", "values": {"magnetic_order": "ferrimagnetic", "kind_of_order_is_decided_in_this_method": true, "net_moment_μB_per_formula_unit": 3.0, "magnetisation_T": 0.47, "site_moments_μB": {"Fe": 3.97, "V": -1.48, "O1": 0.19, "O2": 0.19, "O3": 0.09, "O4": 0.1}, "list_of_orders": [{"order": "the ground state's order (spins opposed in none of the V–V pairs at 2.96 Å, none of the Fe–Fe pairs at 2.98 Å, all of the Fe–V pairs at 3.00 Å and none of the V–V pairs at 5.13 Å)", "energy_meV_per_magnetic_atom": -61}, {"order": "spins opposed in none of the V–V pairs at 2.96 Å, half of the Fe–Fe pairs at 2.98 Å, 3/4 of the Fe–V pairs at 3.00 Å and none of the V–V pairs at 5.13 Å", "energy_meV_per_magnetic_atom": -43}, {"order": "spins opposed in half of the V–V pairs at 2.96 Å, half of the Fe–Fe pairs at 2.98 Å, 3/4 of the Fe–V pairs at 3.00 Å and half of the V–V pairs at 5.13 Å", "energy_meV_per_magnetic_atom": -42}, {"order": "spins opposed in all of the V–V pairs at 2.96 Å, none of the Fe–Fe pairs at 2.98 Å, half of the Fe–V pairs at 3.00 Å and none of the V–V pairs at 5.13 Å", "energy_meV_per_magnetic_atom": -33}, {"order": "parallel spins", "energy_meV_per_magnetic_atom": 0}]}, "structure": {"cell": {"a": 5.987, "c": 8.391}, "sites": [["Mg", "4a", 0.2466, 0.2501, 0], ["Fe", "4a", 0.0015, 0.2514, 0.6219], ["V", "4a", 0.2524, 0.4994, 0.3768], ["O", "4a", 0.0195, 0.2477, 0.3835], ["O", "4a", 0.0251, 0.7441, 0.3667], ["O", "4a", 0.247, 0.486, 0.6134], ["O", "4a", 0.2557, 0.5201, 0.1361]], "relaxed_in": "r²SCAN+U (U = 2.5 eV on Fe and 1 eV on V)", "starting_structure": "a calculated one from the Open Quantum Materials Database"}, "ground_state": {"method": "r²SCAN+U", "program": "dft", "energy_above_hull_meV_per_atom": 15}, "notes_on_the_results": {"notes": ["By their coarse meshes of k-points, the list's energies can be several meV off.", "The crystal's structure is within 0.1 Å of space group P4_122.", "The crystal's relaxation began in space group P4_122 with 28 atoms in the primitive cell, and didn't keep that symmetry.", "Spins are opposed in all of the Fe–V pairs at 2.95 Å and in none of the V–V pairs at 2.97 Å.", "This is the lowest state found from 43 collinear starts. The list's distances and energies, per Fe or V atom, are from rougher runs with fewer k-points, on the structure relaxed from parallel spins. With the two compared states relaxed and with the full k-points, this state lies 66 meV per Fe or V atom below parallel spins. The list leaves out further states, from −42 up.", "The electrons with a U may settle in several states, and this is the lowest that a search found in this cell. The orbitals with a U have less symmetry than the starting structure, and the atoms were free to follow. A run that starts from free atoms' orbitals, with high parallel spins, ends instead in another insulating state. That lies 6 meV per atom above the lowest state that a search of the orbitals finds, with both on a starting guess that a learned potential had relaxed and DFT hadn't."]}}